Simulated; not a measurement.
{"formula": "CsAcGeS4", "space_group": "P2_1/m", "property": "electric field gradients and quadrupole couplings", "method": {"name": "r²SCAN+rVV10", "program": "dft", "known_error": "In our tests on 74 crystals, 83 quadrupole couplings of various elements lay typically 10% from the measured ones, and within 25% four times in five, though small ones can be far off."}, "notes": ["The gradients are for atoms at rest. Vzz is the tensor's principal value of largest size. A coupling is the size of eQVzz/h, for the isotope's tabulated quadrupole moment Q (Stone, IAEA, INDC(NDS)-0833, 2021). A site's number counts its element's sites in the structure's order.", "We haven't compared a gradient at Ac with measurement, so the known error doesn't cover it.", "The values leave out spin–orbit coupling.", "The remaining notes are on the crystal's structure and ground state.", "The gap in r²SCAN+rVV10 is typically 20 to 30% too narrow, by our tests."], "caution": "Some of these results are doubtful; see the notes after them.", "values": {"sites": {"Cs": {"Vzz_1e21_V_per_m2": 5.63, "asymmetry": 0.71, "isotope": "133Cs", "quadrupole_coupling_size_MHz": 0.467, "highest_NQR_line_MHz": 0.095}, "Ac": {"Vzz_1e21_V_per_m2": -18.2, "asymmetry": 0.83}, "Ge": {"Vzz_1e21_V_per_m2": -3.16, "asymmetry": 0.65, "isotope": "73Ge", "quadrupole_coupling_size_MHz": 15.0, "highest_NQR_line_MHz": 2.41}, "S1": {"Vzz_1e21_V_per_m2": 12.1, "asymmetry": 0.15, "Vzz_axis": "towards a neighbouring Ge", "isotope": "33S", "quadrupole_coupling_size_MHz": 20.2, "highest_NQR_line_MHz": 10.2}, "S2": {"Vzz_1e21_V_per_m2": 15.4, "asymmetry": 0.13, "Vzz_axis": "towards a neighbouring Ge", "isotope": "33S", "quadrupole_coupling_size_MHz": 25.8, "highest_NQR_line_MHz": 12.9}, "S3": {"Vzz_1e21_V_per_m2": 12.9, "asymmetry": 0.03, "Vzz_axis": "towards a neighbouring Ge", "isotope": "33S", "quadrupole_coupling_size_MHz": 21.6, "highest_NQR_line_MHz": 10.8}}}, "structure": {"cell": {"a": 6.736, "b": 6.817, "c": 9.495, "beta": 108.73}, "sites": [["Cs", "2e", 0.2213, 0.25, 0.4331], ["Ac", "2e", 0.2642, 0.25, 0.9515], ["Ge", "2e", 0.6985, 0.25, 0.8153], ["S", "2e", 0.8862, 0.25, 0.0569], ["S", "2e", 0.8949, 0.25, 0.6717], ["S", "4f", 0.4858, 0.5055, 0.7807]], "relaxed_in": "r²SCAN+rVV10", "starting_structure": "a calculated one from the Alexandria database"}, "ground_state": {"method": "r²SCAN+rVV10", "program": "dft", "energy_above_hull_meV_per_atom": 0, "magnetic_order": "none"}, "notes_on_the_results": {"notes": ["By Löwdin's projections, S1's p orbital along the axis of Vzz holds 1.32 electrons, and the two across it 1.65 each on average; S2's p orbital along the axis of Vzz holds 1.28 electrons, and the two across it 1.68 each on average; S3's p orbital along the axis of Vzz holds 1.31 electrons, and the two across it 1.64 each on average. These counts move charge from anions to cations, so they compare only between sites with like neighbours, and to about 0.03 electron. In our tests such counts followed large changes of a gradient, but not always those of about 10%.", "Where the asymmetry is near 1, Vzz's sign and axis say little."]}, "run_times": {"this_property": ["r²SCAN+rVV10 single point with electric field gradients (14 atoms, 96 k-points): 8 s on 16 vCPUs (AMD EPYC).", "r²SCAN+rVV10 single point (14 atoms, 96 k-points): 25 s on 16 vCPUs (Intel Xeon).", "Together these used 8.8 vCPU-minutes."]}}